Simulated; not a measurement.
{"formula": "P11I3", "space_group": "Cm", "property": "Bader charges", "method": {"name": "r²SCAN+rVV10, with Bader's analysis of the density", "program": "our DFT code", "known_error": "In our tests on over 100 crystals, our DFT code's and VASP's mean charges of an element differed by 0.01 e in the median, and by about 0.3 e at most, in perchlorates, where our DFT code's match a calculation with all the electrons."}, "notes": ["Sites are numbered by element in the order of the structure's list, and are given only where an element's atoms differ by 0.05 e or more.", "A Bader charge is not an oxidation state: in a salt it's usually smaller, and in an alloy it also counts how the atoms share the space.", "Our own script averages the atoms' charges, and gives any maximum of the density on a bond between two like atoms of a non-metal or metalloid to those atoms.", "The values leave out spin–orbit coupling."], "caution": "The crystal's structure or ground state is in some doubt; see the notes after the results.", "values": {"mean_charges_e": {"P": 0.03, "I": -0.09}, "charges_of_unlike_sites_e": {"P1": 0.03, "P2": 0.07, "P3": 0.08, "P4": 0.0, "P5": 0.01, "P6": 0.02, "P7": 0.01}, "mean_basin_volumes_Å3": {"P": 21.7, "I": 42.4}}, "structure": {"cell": {"a": 13.179, "b": 7.301, "c": 8.317, "beta": 113.91}, "sites": [["P", "2a", 0, 0, 0], ["P", "2a", 0.228, 0, 0.4739], ["P", "2a", 0.5283, 0, 0.4798], ["P", "4b", -0.0027, 0.2528, 0.318], ["P", "4b", 0.0798, 0.2617, 0.1281], ["P", "4b", 0.2531, 0.2379, 0.3295], ["P", "4b", 0.3288, 0.1572, 0.146], ["I", "2a", 0.0535, 0, 0.7477], ["I", "2a", 0.3897, 0, 0.7601], ["I", "2a", 0.7188, 0, 0.7067]], "relaxed_in": "r²SCAN+rVV10", "starting_structure": "a calculated one from the Open Quantum Materials Database"}, "ground_state": {"method": "r²SCAN+rVV10", "program": "our DFT code", "energy_above_hull_meV_per_atom": 62, "magnetic_order": "none"}, "notes_on_the_results": {"notes": ["The remaining notes are on the crystal's structure and ground state.", "At its size, the gap in r²SCAN+rVV10 is typically 20 to 40% too narrow, by our tests, and can be under half the real one."]}, "run_times": {"this_property": ["Our DFT code, r²SCAN+rVV10 single point with Bader charges (14 atoms, 100 k-points): 20 s on 16 vCPUs (Intel Xeon)."]}}